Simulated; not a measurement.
{"formula": "Ba2Ni7F18", "space_group": "P-1", "property": "orbital make-up of the electronic states", "method": {"name": "r²SCAN+U (U = 2.4 eV on Ni), with Löwdin's projections of the states", "program": "our DFT code", "known_error": "In our tests on eleven compounds of Cr to Ni, VASP's U, which acts on other orbitals than our DFT code's, gave the d states 1 to 9 points more of the valence edge, in one made the lowest empty state another band's, and moved the d states' centre up by up to 0.4 eV and the anion's p down by up to 0.6 in the five where those were compared, while another choice of orbitals often changes a share by 10 to 60% of itself."}, "notes": ["Our DFT code projects the states on free atoms' orbitals, made orthogonal by Löwdin's method, and our own script averages over energy, so counts and shares are approximate.", "A shell's centre is the mean energy of the middle 80% of its filled states, over all its element's atoms, and its marks are the means around their 10% and 90% points. Its count includes its share of the bonds, so a formally empty shell has one too.", "What a shell has below the lowest energy that is counted, as in the 2s bands of N, O and F, is left out, so its count can be short.", "Energies are from the valence-band top, and states are counted down to −12 eV, or −17 for Ba 5p. A shell may have gaps between its marks, so its centre is a mean and needn't be a level. Weight in a distant band can pull a mark far out, and the centre too.", "The U lowers the filled states of the shell that it acts on and raises the empty ones, so these figures depend on its size.", "The shares of the highest filled and the lowest empty state are means over any states that are degenerate with them. Those within 0.3 eV can differ, since a flatter band nearby can outweigh that state.", "The rest of the states lies in shells that aren't named, such as most elements' outer s, or in no orbital, as between the atoms. Most metals' empty p shells aren't projected on, so their neighbours' counts and shares take in part of that weight.", "The empty d shell of Ba is projected on for the shares, and not for the counts.", "The d shell of Ba is wide enough to take in part of the neighbours' states, so its weight in the filled states can be too high.", "These states are calculated without spin–orbit coupling, which would split Ba 5p.", "The remaining notes are on the crystal's structure and ground state.", "In our tests on five chlorides and bromides, the gap in r²SCAN with a U was up to 1.5 eV too narrow. We have tested no fluoride, whose gap may be several eV too narrow.", "r²SCAN+U can choose the wrong magnetic order, or give one to a crystal that really has none."], "values": {"filled_shells": {"Ba 5p": {"electrons_per_atom": 6.0, "centre_eV": -9.83, "lower_mark_eV": -9.9, "upper_mark_eV": -8.9}, "Ni 3d": {"electrons_per_atom": 8.1, "centre_eV": -1.73, "lower_mark_eV": -4.8, "upper_mark_eV": -0.3}, "F 2p": {"electrons_per_atom": 5.8, "centre_eV": -3.11, "lower_mark_eV": -5.1, "upper_mark_eV": -0.9}}, "shares_within_0.3_eV_of_the_valence_band_top_percent": {"Ni 3d": 66, "F 2p": 33, "the rest": 1}, "shares_within_0.3_eV_of_the_conduction_band_bottom_percent": {"Ni 3d": 89, "F 2p": 7, "Ba 5d": 1, "the rest": 3}, "shares_of_the_highest_filled_state_percent": {"Ni 3d": 61, "F 2p": 38, "the rest": 1}, "shares_of_the_lowest_empty_state_percent": {"Ni 3d": 89, "F 2p": 6, "Ba 5d": 1, "the rest": 4}, "other_spins_edge_below_the_valence_band_top_eV": 0.06, "other_spins_edge_above_the_conduction_band_bottom_eV": 0.27, "top_and_bottom_have_opposite_spins": true}, "structure": {"cell": {"a": 6.922, "b": 7.225, "c": 7.446, "alpha": 94.44, "beta": 93.24, "gamma": 115.76}, "sites": [["Ba", "2i", 0.3132, 0.6928, 0.1339], ["Ni", "1a", 0, 0, 0], ["Ni", "2i", 0.1818, 0.3848, 0.6962], ["Ni", "2i", 0.1903, 0.8769, 0.6823], ["Ni", "2i", 0.3948, 0.2786, 0.3825], ["F", "2i", 0.0807, 0.2833, 0.929], ["F", "2i", 0.0964, 0.1249, 0.2602], ["F", "2i", 0.0986, 0.6055, 0.7796], ["F", "2i", 0.1084, 0.7717, 0.4257], ["F", "2i", 0.283, 0.0077, 0.9436], ["F", "2i", 0.2953, 0.1754, 0.6212], ["F", "2i", 0.318, 0.5128, 0.4727], ["F", "2i", 0.4802, 0.5615, 0.8232], ["F", "2i", 0.4957, 0.9224, 0.6812]], "relaxed_in": "r²SCAN+U (U = 2.4 eV on Ni)", "starting_structure": "a measured one from the Crystallography Open Database"}, "ground_state": {"method": "r²SCAN+U", "program": "our DFT code", "energy_above_hull_meV_per_atom": 0, "magnetic_order": "ferrimagnetic"}, "notes_on_the_results": {"notes": ["The highest energy at which Ba 5p holds most of the states is −9.72 eV, and the next band begins 3.90 eV above that."]}, "run_times": {"this_property": ["Our DFT code, r²SCAN+U single point with density of states, 2 runs (27 atoms, 4×4×4 k-mesh, 648-point k-mesh for the density of states, spin-polarised): 3.6 min each on 16 vCPUs (AMD EPYC).", "Of these, the runs added for the analysis of the shells (methods run: r²SCAN+U) used 57 vCPU-minutes.", "Of these, the runs added for the analysis of the band edges (methods run: r²SCAN+U) used 58 vCPU-minutes.", "A calculation may also rest on runs that weren't added for it."]}}